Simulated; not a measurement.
{"formula": "Na4Mn2O5", "space_group": "Fddd", "property": "Bader charges", "method": {"name": "r²SCAN+U (U = 1.7 eV on Mn), with Bader's analysis of the density", "program": "our DFT code", "known_error": "In our tests on over 100 crystals, our DFT code's and VASP's mean charges of an element differed by 0.01 e in the median, and by about 0.3 e at most, in perchlorates, where our DFT code's match a calculation with all the electrons."}, "notes": ["Sites are numbered by element in the order of the structure's list, and are given only where an element's atoms differ by 0.05 e or more.", "A Bader charge is not an oxidation state: in a salt it's usually smaller, and in an alloy it also counts how the atoms share the space.", "Our own script averages the atoms' charges, and gives any maximum of the density on a bond between two like atoms of a non-metal or metalloid to those atoms.", "The remaining notes are on the crystal's structure and ground state.", "In our tests on oxides, the gap in r²SCAN with a U missed measured ones by 0.5 eV on average, and was about as often too wide as too narrow.", "r²SCAN+U can choose the wrong magnetic order, or give one to a crystal that really has none."], "structure": {"origin_choice": 2, "cell": {"a": 5.738, "b": 9.353, "c": 19.584}, "sites": [["Na", "32h", 0.1214, 0.3746, 0.4651], ["Mn", "16f", 0.125, 0.3462, 0.125], ["O", "8a", 0.125, 0.125, 0.125], ["O", "16g", 0.125, 0.125, 0.3096], ["O", "16g", 0.125, 0.125, 0.4414]], "relaxed_in": "r²SCAN+U (U = 1.7 eV on Mn)", "starting_structure": "a measured one from the Crystallography Open Database"}, "values": {"mean_charges_e": {"Na": 0.85, "Mn": 1.7, "O": -1.36}, "charges_of_unlike_sites_e": {"O1": -1.44, "O2": -1.34, "O3": -1.35}, "mean_basin_volumes_Å3": {"Na": 8.3, "Mn": 10.6, "O": 15.4}}, "ground_state": {"method": "r²SCAN+U", "program": "our DFT code", "energy_above_hull_meV_per_atom": 0, "magnetic_order": "antiferromagnetic"}, "run_times": {"this_property": ["Our DFT code, r²SCAN+U single point with Bader charges (22 atoms, 192 k-points, spin-polarised): 62 s on 16 vCPUs (AMD EPYC)."]}}